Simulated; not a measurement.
{"formula": "Zr5Sn3B", "space_group": "P6_3/mcm", "property": "relaxed structure and formation energy", "method": {"name": "r²SCAN", "program": "dft", "known_error": "On alloys and other crystals with few anions or none in our tests, it missed measured formation enthalpies by 0.05 eV per atom and volumes by 1.5% on average. Its competing phases and elements may have used one too. Put on one zero, their energies agreed within 0.13 meV per atom in nine of ten, but about one magnetic run in fifty ended in another state."}, "notes": ["A learned potential took the relaxation's first steps, and DFT finished it. No distortion of lower symmetry was looked for, except any that an order of spins or orbitals brings, so the crystal may be unstable against one.", "The values with spin–orbit coupling rest on a further run, with no atom moved. All the others leave it out.", "The hull is built from a list of measured and predicted phases of these elements, in the same method. Most of those were relaxed by a learned potential and then loosely by DFT, which in a few left the potential's cell as it was.", "In our tests the cohesive energies of 22 transition metals missed by 0.4 eV per atom on average, and a compound carries its elements' errors in proportion.", "The states at the Fermi level are averaged over about 0.1 eV.", "A label such as Zr1 counts that element's sites, in the structure's order.", "Our list of phases has no other structure of this formula, so none was compared.", "r²SCAN puts grey tin, the reference for Sn, about 0.1 eV per atom too far below white tin, the metal (against the real difference in Mehl et al., arXiv:2010.07168). So a metal's formation energy can be about 0.1 eV too high for each Sn atom, as our fit to measured intermetallics also finds, with a wide scatter. That changes its energy above the hull only where elemental Sn is a competing phase."], "values": {"formation_energy_eV_per_atom": -0.742, "energy_above_hull_meV_per_atom": 0, "cohesive_energy_eV_per_atom": 5.68, "band_gap_eV": 0.0, "states_at_fermi_level_per_eV_per_atom": 0.54, "unenhanced_sommerfeld_coefficient_mJ_per_K2_per_mol_of_atoms": 1.27, "density_g_per_cm3": 7.4, "volume_Å3_per_atom": 20.51, "magnetic_order": "none", "formation_energy_with_spin_orbit_eV_per_atom": -0.743, "band_gap_with_spin_orbit_eV": 0.0, "states_at_fermi_level_with_spin_orbit_per_eV_per_atom": 0.54, "dimensions_of_bonding": 3, "is_polar": false, "nearest_neighbours_Å": {"Zr–B": 2.44, "Zr–Zr": 2.91, "Zr–Sn": 2.96}, "neighbours": {"Zr1": "8 Zr (2 at 2.91 and 6 at 3.68 Å) and 6 Sn at 2.99 Å", "Zr2": "2 B at 2.44 Å (73° apart), 5 Sn (2 at 2.96, 1 at 3.18 and 2 at 3.25 Å) and 10 Zr (2 at 3.40, 4 at 3.51 and 4 at 3.68 Å)", "Sn": "9 Zr at 2.96 to 3.25 Å and 2 Sn at 3.39 Å", "B": "6 Zr at 2.44 Å [BZr₆ octahedron]"}, "lowest_mixture_of_other_formulas": [{"formula": "Zr5Sn3", "space_group": "P6_3/mcm", "share_of_atoms": 0.533, "formation_energy_eV_per_atom": -0.633, "structure_is_from": "the Materials Project"}, {"formula": "Zr5Sn4", "space_group": "P6_3/mcm", "share_of_atoms": 0.3, "formation_energy_eV_per_atom": -0.65, "structure_is_from": "the Materials Project"}, {"formula": "ZrB2", "space_group": "P6/mmm", "share_of_atoms": 0.167, "formation_energy_eV_per_atom": -1.063, "structure_is_from": "the Materials Project"}], "energy_above_that_mixture_meV_per_atom": -32}, "structure": {"cell": {"a": 8.552, "c": 5.829}, "sites": [["Zr", "4d", "1/3", "2/3", 0], ["Zr", "6g", 0.2295, 0, 0.25], ["Sn", "6g", 0.6013, 0, 0.25], ["B", "2b", 0, 0, 0]], "relaxed_in": "r²SCAN", "before_relaxation": {"source": "a calculated one from the Materials Project", "space_group": "P6_3/mcm", "cell": {"a": 8.551, "c": 5.839}, "sites": [["Zr", "4d", "1/3", "2/3", 0], ["Zr", "6g", 0.2286, 0, 0.25], ["Sn", "6g", 0.6011, 0, 0.25], ["B", "2b", 0, 0, 0]]}}, "notes_on_the_results": {"notes": ["The formation energy is relative to ω-Zr (lower in r²SCAN than its usual form), grey Sn and α-rhombohedral B.", "The relaxed crystal is itself among the listed phases, one from the Materials Project, and the Materials Project or the COD lists a sample in its space group.", "No lower state came from starting with parallel or opposed spins."]}, "run_times": {"relaxation_and_ground_state": ["r²SCAN single point, 3 runs (spin-polarised): from 7 s (18 atoms, 96 k-points, light settings) to 19 s (36 atoms, 48 k-points, light settings) on 16 vCPUs (AMD EPYC), summing to 34 s.", "r²SCAN single point, 8 runs: from 7 s (18 atoms, 96 k-points, light settings) to 3.4 min (36 atoms, 48 k-points, spin-polarised, light settings) on 4 vCPUs, summing to 6.7 min.", "r²SCAN relaxation (18 atoms, 175 k-points, 5 steps): 9 s on 16 vCPUs (AMD EPYC).", "r²SCAN single point with band energies (18 atoms, 175 k-points, bands at 78 k-points): 44 s on 4 vCPUs (Intel Xeon 6975P-C).", "r²SCAN single point with density of states (18 atoms, 80 k-points, 640-point k-mesh for the density of states): 27 s on 4 vCPUs (Intel Xeon 6975P-C).", "r²SCAN+SOC single point with density of states (18 atoms, 80 k-points, 640-point k-mesh for the density of states): 61 s on 16 vCPUs (AMD EPYC).", "Together these used 59 vCPU-minutes."]}}